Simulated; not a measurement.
{"formula": "C22H28Cl6O2Sn2", "space_group": "P-1", "property": "effective masses", "method": {"name": "r²SCAN+rVV10 without spin–orbit coupling or phonons, as the bare bands' conductivity masses, averaged over each edge's carriers at 300 K", "program": "The DFT code and BoltzTraP2 26.3.1"}, "notes": ["A carrier's mass is the harmonic mean over directions.", "The distance to the next band is the least at one k-point, among the states within 0.1 eV of the edge.", "Values are capped at 50 mₑ. A heavier mass is only rough, and the interpolation's noise can make it far too light.", "Coordinates of k are in the reciprocal axes of the conventional cell.", "The remaining notes are on the crystal's structure and ground state.", "In a crystal of molecules, the gap in r²SCAN+rVV10 was typically 35 to 45% narrower than by G₀W₀ in our tests."], "caution": "Some of these results are doubtful; see the notes after them.", "structure": {"cell": {"a": 7.131, "b": 7.202, "c": 13.578, "alpha": 99.76, "beta": 91.9, "gamma": 105.97}, "sites": [["Sn", "2i", 0.2058, 0.0792, 0.1614], ["H", "2i", 0.0606, 0.4771, 0.7139], ["H", "2i", 0.0994, 0.2707, 0.365], ["H", "2i", 0.1717, 0.1906, 0.6507], ["H", "2i", 0.2712, 0.9752, 0.5959], ["H", "2i", 0.2657, 0.2962, 0.0211], ["H", "2i", 0.3405, 0.3885, 0.4198], ["H", "2i", 0.3223, 0.3262, 0.8207], ["H", "2i", 0.3789, 0.6903, 0.5324], ["H", "2i", 0.3476, 0.6904, 0.8638], ["H", "2i", 0.3607, 0.5735, 0.9644], ["H", "2i", 0.3862, 0.1113, -0.0027], ["H", "2i", 0.4164, 0.5405, 0.6925], ["H", "2i", 0.4305, 0.6198, 0.1364], ["H", "2i", 0.4863, 0.6648, 0.3205], ["C", "2i", 0.0096, 0.6213, 0.3551], ["C", "2i", 0.0358, 0.9151, 0.4798], ["C", "2i", 0.0528, 0.2162, 0.6086], ["C", "2i", 0.1638, 0.5829, 0.406], ["C", "2i", 0.1947, 0.8782, 0.5282], ["C", "2i", 0.223, 0.4011, 0.3697], ["C", "2i", 0.2567, 0.715, 0.492], ["C", "2i", 0.3667, 0.2297, 0.0543], ["C", "2i", 0.4408, 0.621, 0.9015], ["C", "2i", 0.4625, 0.441, 0.8309], ["C", "2i", 0.4836, 0.5257, 0.2724], ["O", "2i", 0.2868, 0.3963, 0.2691], ["Cl", "2i", 0.1124, 0.9129, 0.8007], ["Cl", "2i", 0.0938, 0.7426, 0.0747], ["Cl", "2i", 0.3959, 0.0158, 0.2901]], "relaxed_in": "r²SCAN+rVV10", "starting_structure": "a measured one from the Crystallography Open Database"}, "values": {"electron_mass_mₑ": 2.5, "electron_masses_by_direction_mₑ": {"at 14° from the normal to the bc plane": 1.5, "at 17° from b": 2.3, "at 8° from c": 12}, "electron_density_of_states_mass_mₑ": 3.5, "effective_density_of_conduction_states_at_300_K_per_cm3": 1.6e+20, "conduction_bottom_at": "near k = (0.07, 0.26, −0.32)", "distance_to_the_next_conduction_band_eV": 0.03, "hole_mass_mₑ": 6.9, "hole_masses_by_direction_mₑ": {"along b": 2.3, "at 5° from the normal to the bc plane": "over 50", "normal to the ab plane": "over 50"}, "hole_density_of_states_mass_mₑ": 7.7, "effective_density_of_valence_states_at_300_K_per_cm3": 5.4e+20, "valence_top_at": "zone-boundary point k = (0, 0.5, 0)", "distance_to_the_next_valence_band_eV": 0.62}, "ground_state": {"method": "r²SCAN+rVV10", "program": "dft", "energy_above_hull_meV_per_atom": 128, "magnetic_order": "none"}, "notes_on_the_results": {"notes": ["Holes, whose edge lies at the zone-boundary point k = (0, 0.5, 0): 2.34 mₑ along b, 96 at 5° from the normal to the bc plane and 7300 normal to the ab plane, with a harmonic mean of 6.86. Their density-of-states mass, with all bands and valleys, is 7.70 mₑ. At the edge's own wavevector, the next band lies 0.65 eV lower. Among the states within 0.1 eV of the edge, that vertical distance falls to about 0.62 eV.", "The remaining notes are on the crystal's structure and ground state.", "Its volume ends 7% smaller than in the measured structure from which it began. The calculation leaves out thermal and zero-point expansion."], "on_the_method": {"known_error": "We have no test on crystals of molecules or on bands as narrow as its holes', whose masses depend strongly on the functional, and whose real carriers often hop as small polarons."}}, "run_times": {"this_property": ["r²SCAN+rVV10 single point with band energies, 6 runs (60 atoms, 18 k-points): from 8 s (bands at 1 k-point) to 1.9 min (bands at 286 k-points) on 16 vCPUs (Intel Xeon), summing to 5.7 min.", "BoltzTraP2, band interpolation and Boltzmann transport (60 atoms, 4 bands, 507 irreducible k-points): 4 s on 4 vCPUs (AMD EPYC).", "Together these used 92 vCPU-minutes."]}}